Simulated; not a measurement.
{"formula": "Tl3Ca2Cl7", "space_group": "Cmmm", "property": "spin–orbit splittings at the band edges", "method": {"name": "r²SCAN with spin–orbit coupling", "program": "dft", "known_error": "In our tests on 11 semiconductors with no atom heavier than tellurium, r²SCAN's split-off energies were typically 5% under the measured ones (in Carrier and Wei, arXiv:cond-mat/0403409), while its gaps are usually too narrow, and its spin splittings have had only one test against measurement (Sakano et al., arXiv:1205.3005)."}, "notes": ["The bands, and so the gap, were made self-consistent with spin–orbit coupling, with no atom moved.", "The crystal has an inversion, which with time reversal keeps every level twofold, so no band's spins are split.", "Coordinates of k are in the reciprocal axes of the conventional cell.", "The remaining notes are on the crystal's structure and ground state.", "Without spin–orbit coupling, the gap in r²SCAN+rVV10 of a halide of Tl or Pb is typically about 10% too narrow.", "With spin–orbit coupling a gap in r²SCAN+rVV10 is usually too narrow, so it needn't be nearer the real one than the gap without."], "caution": "The crystal's structure or ground state is in some doubt; see the notes after the results.", "values": {"r²SCAN_gap_without_the_coupling_eV": 3.57, "r²SCAN_gap_with_the_coupling_eV": 3.22, "valence_top_at": "near k = (0.33, 0.98, 0.09)", "conduction_bottom_at": "zone-boundary point k = (0, 1, 0)", "valence_spin_splitting_meV": 0, "valence_spin_splitting_coefficient_α_eV_Å": 0, "conduction_spin_splitting_meV": 0, "conduction_spin_splitting_coefficient_α_eV_Å": 0}, "structure": {"cell": {"a": 5.352, "b": 25.234, "c": 5.183}, "sites": [["Tl", "2a", 0, 0, 0], ["Tl", "4i", 0, 0.192, 0], ["Ca", "4j", 0, 0.3936, 0.5], ["Cl", "2c", 0.5, 0, 0.5], ["Cl", "4i", 0, 0.3969, 0], ["Cl", "4j", 0, 0.1009, 0.5], ["Cl", "4j", 0, 0.29, 0.5]], "relaxed_in": "r²SCAN+rVV10", "starting_structure": "a calculated one from the Alexandria database"}, "ground_state": {"method": "r²SCAN+rVV10", "program": "dft", "energy_above_hull_meV_per_atom": 81, "magnetic_order": "none"}, "notes_on_the_results": {"notes": ["Without the coupling, neither edge is a threefold level that lies clear of the other bands, so no split-off energy is given.", "The remaining notes are on the crystal's structure and ground state.", "The crystal's strongest bonds, judged by their lengths, formed layers before its relaxation, and now form a three-dimensional network."]}, "run_times": {"this_property": ["r²SCAN single point, 2 runs (12 atoms): 14 s (36 k-points) and 23 s (100 k-points) on 4 vCPUs (Intel Xeon).", "r²SCAN single point with band energies, 3 runs (12 atoms, 36 k-points): from 27 s (bands at 34 k-points) to 31 s (bands at 45 k-points) on 4 vCPUs (Intel Xeon), summing to 89 s.", "r²SCAN+SOC single point with band energies (12 atoms, 36 k-points, with a search for the band edges over many further k-points): 22 s on 16 vCPUs (Intel Xeon).", "Together these used 14 vCPU-minutes."]}}